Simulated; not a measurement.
{"formula": "AgBr", "space_group": "Fm-3m", "property": "the gap in a hybrid made for molecules, with unscreened exchange at long range", "method": {"name": "a long-range corrected hybrid, starting from the crystal as relaxed in r²SCAN", "program": "dft", "settings": {"hybrid": "CAM-B3LYP"}, "run_in": "CAM-B3LYP", "as_run": ["The DFT code calculated the crystal as relaxed in r²SCAN, with no atom moved, in CAM-B3LYP, which has 19% exact exchange at short range and 65% at long range, with parameters fitted to molecules."], "in_general": "CAM-B3LYP (Yanai et al., 2004) and LC-ωPBE (Vydrov and Scuseria, 2006) lack a crystal's screening. Spin–orbit coupling and zero-point motion are left out. Allowing for those, in our tests CAM-B3LYP's gaps were 1 to 3 eV too wide in semiconductors and main-group oxides, and LC-ωPBE's 4 to 5, reaching 5 and 7 with partly filled d shells. CAM-B3LYP was within about 1 eV in alkali halides and alkaline-earth fluorides. The DFT code gives the levels and the moments. Our own scripts find the band edges, taking levels between the k-mesh's points from a like hybrid of shorter range."}, "notes": ["The DFT code calculated the crystal as relaxed in r²SCAN, with no atom moved, in CAM-B3LYP, which has 19% exact exchange at short range and 65% at long range, with parameters fitted to molecules."], "values": {"band_gap_by_CAM-B3LYP_in_eV": 4.77}, "structure": {"cell": {"a": 5.785}, "sites": [["Ag", "4a", 0, 0, 0], ["Br", "4b", 0.5, 0.5, 0.5]], "relaxed_in": "r²SCAN", "starting_structure": "a measured one from the Crystallography Open Database"}, "notes_on_the_results": {"notes": ["Band gap (CAM-B3LYP): 4.77 eV, indirect, from L to Γ. The least direct gap is 6.56 eV, at Γ. r²SCAN's own gap is 1.29 eV, and its least direct gap is 3.20 eV."]}, "run_times": {"this_calculation": ["CAM-B3LYP single point (2 atoms, 7×7×7 k-mesh): 17 s on 16 vCPUs (Intel Xeon).", "The DFT code, double-range-separated hybrid single point with band energies (2 atoms, 7×7×7 k-mesh, bands at 2 k-points): 35 s on 16 vCPUs (Intel Xeon).", "Together these used 14 vCPU-minutes."]}}